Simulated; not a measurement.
{"formula": "Sr2Zn3Ga5", "space_group": "P-4m2", "property": "Bader charges", "method": {"name": "r²SCAN, with Bader's analysis of the density", "program": "our DFT code", "known_error": "In our tests on over 100 crystals, our DFT code's and VASP's mean charges of an element differed by 0.01 e in the median, and by about 0.3 e at most, in perchlorates, where our DFT code's match a calculation with all the electrons."}, "notes": ["Sites are numbered by element in the order of the structure's list, and are given only where an element's atoms differ by 0.05 e or more.", "A Bader charge is not an oxidation state: in a salt it's usually smaller, and in an alloy it also counts how the atoms share the space.", "Our own script averages the atoms' charges, and gives any maximum of the density on a bond between two like atoms of a non-metal or metalloid to those atoms.", "Electrons between the atoms, as in an electride, count as an atom's unless the density has a maximum there."], "structure": {"cell": {"a": 4.335, "c": 10.842}, "sites": [["Sr", "2g", 0, 0.5, 0.2487], ["Zn", "1a", 0, 0, 0], ["Zn", "2g", 0, 0.5, 0.8716], ["Ga", "1b", 0.5, 0.5, 0], ["Ga", "1c", 0.5, 0.5, 0.5], ["Ga", "1d", 0, 0, 0.5], ["Ga", "2g", 0, 0.5, 0.6383]], "relaxed_in": "r²SCAN", "starting_structure": "a calculated one from the Alexandria database"}, "values": {"mean_charges_e": {"Sr": 1.36, "Zn": -0.32, "Ga": -0.35}, "charges_of_unlike_sites_e": {"Zn1": -0.2, "Zn2": -0.38, "Ga1": -0.32, "Ga2": -0.24, "Ga3": -0.24, "Ga4": -0.48}, "mean_basin_volumes_Å3": {"Sr": 19.1, "Zn": 19.6, "Ga": 21.3}}, "ground_state": {"method": "r²SCAN", "program": "our DFT code", "energy_above_hull_meV_per_atom": 25, "magnetic_order": "none"}, "notes_on_the_results": {"notes": ["The remaining notes are on the crystal's structure and ground state.", "Another structure of this formula, one from Alexandria in space group Ibam, lies 20 meV per atom below the crystal."]}, "run_times": {"this_property": ["Our DFT code, r²SCAN single point with Bader charges (10 atoms, 432 k-points): 35 s on 4 vCPUs (AMD EPYC)."]}}